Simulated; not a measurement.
{"formula": "PrHoH2Br4", "space_group": "P-6m2", "property": "refractive index and optical absorption", "method": {"name": "r²SCAN+rVV10 by independent particles, moved to HSE06's gap, without excitons, local fields, phonons or spin–orbit coupling", "program": "our DFT code", "known_error": "We have no test with 4f electrons held in the core, and in our tests on 54 other crystals with direct gaps over 1.2 eV, it missed the refractive index measured below the gap by 3% on average."}, "notes": ["Local fields would lower the index and the absorption most for light polarised perpendicular to its layers. In our tests on four layered semiconductors, that index less the one within the layers was 0.2 to 0.6 too high, so a large birefringence may be half the real one, and a small one many times too small or of the wrong sign. The 4f electrons of Pr and Ho are held in the core, so every transition from or to them is missing, and the real crystal can absorb light below these onsets.", "The onsets rest on HSE06's gap, which is too narrow in such halides, and leave out excitons, which lower a real edge and so take back part of that error. In our tests on five, that gap lay from 1.5 eV under the measured edge of absorption to 0.3 above it.", "Coordinates of k are in the reciprocal axes of the conventional cell.", "The remaining notes are on the crystal's structure and ground state.", "Pr and Ho are calculated as trivalent, with their 4f electrons held in the core, so those moments and levels are left out. Their PAW files are pslibrary's, regenerated with an added f projector that was set by agreement with VASP.", "The gap in r²SCAN+rVV10 is usually too narrow, but the 4f levels that are left out, above all Pr's and Tb's, can really lie inside a wide gap, and make the real one narrower still."], "values": {"refractive_index_at_long_wavelengths": 2.08, "electronic_permittivity": 4.34, "refractive_index_at_589_nm": 2.14, "refractive_index_at_589_nm_by_polarisation": {"across c": 2.18, "along c": 2.08}, "birefringence_at_long_wavelengths": 0.084, "birefringence_at_589_nm": 0.099, "abbe_number": 25, "onset_of_direct_absorption_at_1_per_μm_eV": 4.42, "onset_above_band_gap_eV": 0.07, "onset_of_direct_absorption_at_10_per_μm_eV": 4.91, "direct_absorption_at_589_nm_per_μm": 0, "efficiency_of_an_ideal_solar_cell_0.5_μm_thick_by_direct_absorption_percent": 0.0}, "structure": {"cell": {"a": 3.901, "c": 14.003}, "sites": [["Pr", "1a", 0, 0, 0], ["Ho", "1b", 0, 0, 0.5], ["H", "1c", "1/3", "2/3", 0], ["H", "1f", "2/3", "1/3", 0.5], ["Br", "2h", "1/3", "2/3", 0.3671], ["Br", "2i", "2/3", "1/3", 0.1429]], "relaxed_in": "r²SCAN+rVV10", "starting_structure": "a calculated one from the Open Quantum Materials Database"}, "ground_state": {"method": "r²SCAN+rVV10", "program": "our DFT code", "energy_above_hull_meV_per_atom": 16, "magnetic_order_without_4f_moments": "none"}, "notes_on_the_results": {"notes": ["Every transition is moved up by 0.56 eV, which makes the least direct gap 4.42 eV, as in HSE06. The band gap in HSE06 is 4.35 eV, and without phonons nothing is absorbed between the two.", "The transition across r²SCAN+rVV10's least direct gap, at a point near k = (0.09, 0, 0), is weak: its Kane energy 2|p|²/m is 0.06 eV, as a mean over polarisations (0.10 across c and 0.00 along c). The first transition at that point whose mean Kane energy is 1 eV or more lies 0.47 eV higher.", "Up to 11 eV, the mean ε₂, smoothed by 0.1 eV, has peaks of 3.0 at 5.1 eV and 9.0 at 8.0 eV."]}, "run_times": {"this_property": ["Our DFT code, HSE06 single point with band energies (8 atoms, 50 k-points, bands at 2 k-points): 20 s on 16 vCPUs (AMD EPYC).", "Our DFT code, r²SCAN+rVV10 single point with independent-particle optics (8 atoms, 98 k-points, 71 bands, k·p interpolation between the k-points): 28 s on 4 vCPUs (Intel Xeon).", "Our DFT code, r²SCAN+rVV10 single point with independent-particle optics (8 atoms, 98 k-points, 1 k-point for the optics, 29 empty bands): 14 s on 4 vCPUs (Intel Xeon).", "Together these used 8.1 vCPU-minutes."]}}